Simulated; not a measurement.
{"material": "amorphous SiO₂/largely crystalline HfO₂ with an oxide layer of 75% Tb and 25% Ti", "family": "dipole layers between amorphous silica and largely crystalline hafnia", "design": {"dopant": "Ti", "codopant": "Tb", "share": 75}, "added_cations_1e14_per_cm2": {"Tb": 5.44, "Ti": 1.81}, "method": "Learned potentials made this structure. NEP89 quenched the two films, and PET-MAD relaxed them, and then, with every mass set to 25 u, melted the middle of the stack at 5000 K, held it at 3200 K for 4.5 ps, cooled it to 1400 K in 9 ps and then to 100 K, and relaxed it. r²SCAN in our DFT code at 500 eV (PAW, Γ point, dipole correction) then relaxed it for up to 12 steps, towards 0.12 eV/Å. Atoms tagged 0 stayed where the potentials put them, and those tagged 2 moved as one body. The undoped stacks' and crystalline oxides' values were calculated beforehand in our DFT code, with the same PAW files. A threshold shift is the vacuum step of a blank, which is the same stack with a layer of HfO₂, less this stack's. The learned potential is poor for open 4f shells, so it melted Y in place of Tb, and only the DFT relaxation tells the two apart. There Tb is trivalent, with its 4f electrons held in the core, so their levels are left out of the gap.", "check_against_measurements": "This method missed its check: for six elements, differences between mean shifts were 0.32 V off, where 0.25 was allowed and predicting no change gives 0.44. That supports a large change's direction, and not its size. The other quantities are unchecked. No measured shift was compared for Tb. Measured with Ti alone, in other stacks: about +0.25 V for 1 nm of its oxide (Maeng et al., Applied Physics Letters 96, 082905, 2010).", "limits": "There is no silicon channel, gate metal or fixed charge, and the layer was put at the interface by hand. The potentials have no explicit long-range electrostatics. PET-MAD's energies favour large dipoles more than r²SCAN's do, so it probably exaggerates differences between layers. The slab's free faces can set its gap. The melt's height is fixed by an assumed volume for each oxide, which the added thickness mostly repeats.", "note": "This is one small glass. Its step scatters from glass to glass by 0.6 to 1.2 V, depending on the layer, so only the mean of many is a prediction. A state's shares are as our DFT code divides it among the atoms, and another division would give other shares.", "caution": "Some of these results are doubtful; see the notes after them.", "zero_of_the_shifts": "The blank only adds HfO₂ to HfO₂, which should shift nothing, yet its vacuum step lies 0.26 ± 0.05 V from that of the stack with no layer, for an unknown cause. So the zero of these shifts is unsure by about that much, and those from the blank were mostly more negative than the measured ones. This layer's mean shift is negative from the blank and positive from the stack with no layer, so the calculation doesn't show which way it moves a threshold.", "threshold_shift_of_all_cells_V": {"mean": -0.257, "standard_error": 0.068, "cells": 128, "mean_from_the_stack_with_no_layer": 0.008}, "r2SCAN": {"vacuum_step_hafnia_less_silica_eV": -1.296, "slab_gap_eV": 3.335, "highest_filled_state_shares": {"Si": 0.02, "O": 0.94, "Hf": 0.01, "Ti": 0.0, "Tb": 0.02}, "lowest_empty_state_shares": {"Si": 0.0, "O": 0.21, "Hf": 0.03, "Ti": 0.76, "Tb": 0.0}, "threshold_shift_V": -0.636, "largest_force_left_eV_per_angstrom": 0.308, "dopants": {"Tb": {"effective_coordination_number": 5.08, "oxygen_bond_angstrom": 2.264, "share_of_its_oxygens_on_Si": 0.58, "share_of_its_oxygens_on_Hf": 0.5}, "Ti": {"effective_coordination_number": 4.2, "oxygen_bond_angstrom": 1.847, "share_of_its_oxygens_on_Si": 0.11, "share_of_its_oxygens_on_Hf": 0.56}}, "Si_O_Si_bridges": 39, "oxygens_on_one_Si": 18, "O_O_bonds": 0}, "structure_from_the_learned_potentials": {"cell_angstrom": [10.5, 10.5, 29.0], "elements": "Si O O O O Si Si O O O Si O Si O O Si Si O Si Si O O O O O O O Si O O Si O O O O O O O Si O Si Si O O Si O Si O O O O Si O O O O Si O O O Si O O Si O O Si O O Si Si Si O Hf Hf O O O O O O O O Hf O Hf O O O O O Hf O Hf O Hf O O O O O Hf Hf O O Hf Hf O O O O O Hf Hf O O O O Hf Hf O O O O Hf Hf O O O O Hf Hf O O Hf Hf O Hf Hf O O O Hf O O Ti O O O O Tb O O Tb Tb O Ti O Tb Tb O O Tb O O", "tags": "000001011011011100101010101100101100001101100101011011011110000110100100221222121111112221212121122121112212111222111122122112111222222112212211111111111111111111111", "positions_angstrom": [[2.89, 8.423, 5.688], [7.888, 6.806, 6.036], [8.286, 2.009, 7.015], [9.665, 8.575, 5.54], [4.387, 8.602, 5.113], [9.911, 4.937, 16.654], [6.776, 9.222, 8.57], [4.294, 3.74, 9.534], [4.272, 5.738, 12.788], [8.072, 8.752, 7.706], [0.269, 0.868, 15.393], [9.114, 3.804, 9.931], [1.938, 3.24, 6.755], [7.791, 0.054, 9.145], [9.248, 6.11, 13.053], [8.618, 5.354, 9.773], [1.843, 8.073, 8.229], [3.144, 2.26, 6.276], [9.342, 7.173, 11.878], [1.388, 6.0, 6.23], [6.11, 1.991, 10.33], [4.971, 0.527, 5.523], [10.223, 9.665, 10.014], [1.742, 9.541, 5.331], [9.322, 1.307, 10.872], [8.966, 5.626, 8.224], [9.606, 6.455, 10.458], [9.292, 2.871, 11.216], [0.643, 9.047, 7.688], [0.4, 2.81, 6.451], [9.333, 0.419, 9.527], [2.182, 4.626, 5.992], [1.817, 9.909, 11.955], [7.201, 5.494, 10.526], [7.006, 9.18, 5.278], [5.868, 2.868, 5.967], [1.496, 6.551, 7.761], [10.315, 5.756, 5.932], [0.937, 9.078, 10.849], [6.256, 8.738, 10.018], [8.16, 8.385, 6.111], [6.641, 1.737, 11.813], [5.583, 2.523, 12.779], [10.125, 0.452, 6.06], [8.85, 5.644, 6.601], [2.407, 2.248, 10.67], [0.329, 9.528, 6.15], [1.939, 8.298, 9.823], [4.987, 1.571, 8.027], [0.296, 2.026, 14.251], [0.209, 8.129, 11.996], [9.874, 1.693, 7.032], [7.862, 2.864, 12.098], [6.858, 0.147, 11.985], [2.157, 7.042, 5.253], [5.761, 8.343, 12.633], [6.756, 9.028, 11.596], [2.452, 4.878, 10.915], [8.201, 8.331, 11.79], [5.635, 9.435, 7.443], [4.702, 1.822, 6.434], [6.578, 3.609, 8.329], [3.113, 8.473, 7.305], [2.711, 5.317, 12.496], [0.058, 3.323, 12.039], [1.97, 3.516, 8.34], [2.683, 3.582, 9.862], [10.328, 1.296, 8.517], [8.047, 4.34, 6.137], [5.451, 2.728, 9.078], [7.188, 3.207, 6.859], [5.518, 9.542, 5.829], [3.448, 2.108, 22.06], [10.447, 0.637, 23.453], [5.147, 7.372, 14.265], [6.944, 2.107, 22.064], [5.193, 4.595, 23.829], [5.199, 7.036, 23.88], [5.246, 8.615, 20.205], [5.2, 9.844, 23.826], [0.772, 9.922, 14.701], [5.067, 3.542, 15.509], [8.515, 0.735, 20.127], [3.628, 9.95, 19.775], [2.972, 3.664, 17.87], [0.005, 5.034, 19.819], [10.445, 4.635, 21.872], [10.442, 7.359, 22.067], [10.453, 9.886, 21.868], [6.098, 0.751, 15.073], [1.7, 9.841, 23.824], [5.113, 7.54, 17.611], [3.445, 4.636, 21.874], [3.349, 4.588, 19.69], [10.446, 2.11, 22.066], [7.017, 4.778, 19.679], [1.661, 8.686, 20.2], [3.446, 7.356, 22.07], [8.694, 4.595, 23.828], [4.511, 6.246, 16.079], [6.95, 7.354, 22.061], [1.581, 2.186, 18.262], [8.84, 7.605, 18.484], [0.396, 6.69, 18.461], [1.7, 1.783, 23.876], [3.448, 0.637, 23.451], [1.682, 8.581, 13.587], [8.692, 7.039, 23.887], [8.734, 8.713, 20.258], [5.127, 0.654, 19.674], [8.682, 3.489, 20.207], [3.452, 9.881, 21.869], [6.946, 5.889, 23.456], [8.694, 3.225, 22.355], [5.196, 3.916, 20.152], [7.156, 0.793, 18.009], [3.612, 6.26, 18.612], [10.295, 1.431, 18.633], [6.945, 0.639, 23.455], [8.695, 8.475, 22.352], [2.019, 0.645, 19.421], [1.693, 4.591, 23.828], [8.7, 9.848, 23.82], [6.559, 5.838, 14.186], [8.473, 2.139, 18.601], [1.695, 8.472, 22.352], [1.385, 1.397, 16.496], [10.011, 9.163, 18.111], [3.412, 8.675, 18.164], [5.194, 1.788, 23.882], [5.195, 3.227, 22.354], [5.199, 8.473, 22.353], [1.69, 7.034, 23.882], [6.946, 9.885, 21.871], [10.441, 5.887, 23.458], [6.831, 10.062, 19.715], [1.593, 3.442, 20.118], [1.697, 3.225, 22.352], [3.443, 5.887, 23.46], [1.823, 5.961, 20.277], [8.694, 1.788, 23.882], [6.947, 4.632, 21.873], [10.324, 10.206, 19.743], [7.275, 3.675, 18.027], [2.342, 4.056, 13.528], [4.978, 1.968, 14.513], [3.353, 1.411, 14.189], [5.963, 8.312, 15.863], [8.876, 6.194, 16.946], [6.36, 6.091, 18.262], [10.466, 4.455, 13.876], [10.27, 4.008, 18.006], [8.968, 4.13, 15.586], [6.828, 4.919, 16.176], [7.419, 10.125, 16.231], [0.848, 5.158, 15.896], [2.03, 7.325, 18.992], [1.745, 6.479, 13.119], [1.842, 1.795, 12.688], [6.286, 4.829, 12.335], [8.717, 6.029, 19.826], [7.054, 8.668, 18.134], [3.116, 4.567, 15.81], [3.411, 8.359, 14.314], [9.288, 0.662, 16.005]]}, "structure_after_r2SCAN": {"cell_angstrom": [10.5, 10.5, 29.0], "elements": "Si O O O O Si Si O O O Si O Si O O Si Si O Si Si O O O O O O O Si O O Si O O O O O O O Si O Si Si O O Si O Si O O O O Si O O O O Si O O O Si O O Si O O Si O O Si Si Si O Hf Hf O O O O O O O O Hf O Hf O O O O O Hf O Hf O Hf O O O O O Hf Hf O O Hf Hf O O O O O Hf Hf O O O O Hf Hf O O O O Hf Hf O O O O Hf Hf O O Hf Hf O Hf Hf O O O Hf O O Ti O O O O Tb O O Tb Tb O Ti O Tb Tb O O Tb O O", "tags": "000001011011011100101010101100101100001101100101011011011110000110100100221222121111112221212121122121112212111222111122122112111222222112212211111111111111111111111", "positions_angstrom": [[2.89, 8.423, 5.688], [7.888, 6.806, 6.036], [8.286, 2.009, 7.015], [9.665, 8.575, 5.54], [4.387, 8.602, 5.113], [9.878, 4.342, 16.467], [6.776, 9.222, 8.57], [4.289, 3.659, 9.649], [4.1, 5.595, 12.598], [8.072, 8.752, 7.706], [0.018, 0.382, 15.324], [8.994, 3.66, 9.923], [1.938, 3.24, 6.755], [7.785, 0.028, 9.158], [9.216, 6.435, 13.269], [8.557, 5.228, 9.75], [1.843, 8.073, 8.229], [3.144, 2.26, 6.276], [9.289, 7.156, 11.865], [1.388, 6.0, 6.23], [6.137, 1.953, 10.3], [4.971, 0.527, 5.523], [10.266, 9.648, 9.981], [1.742, 9.541, 5.331], [9.322, 1.213, 10.894], [8.966, 5.626, 8.224], [9.563, 6.155, 10.633], [9.178, 2.761, 11.245], [0.643, 9.047, 7.688], [0.4, 2.81, 6.451], [9.343, 0.385, 9.516], [2.182, 4.626, 5.992], [1.762, 9.795, 12.059], [7.102, 5.413, 10.414], [7.006, 9.18, 5.278], [5.868, 2.868, 5.967], [1.496, 6.551, 7.761], [10.315, 5.756, 5.932], [0.957, 9.056, 10.838], [6.172, 8.662, 9.951], [8.16, 8.385, 6.111], [6.572, 1.543, 11.786], [5.433, 2.212, 12.724], [10.125, 0.452, 6.06], [8.85, 5.644, 6.601], [2.333, 2.122, 10.62], [0.329, 9.528, 6.15], [1.983, 8.303, 9.819], [4.987, 1.571, 8.027], [0.016, 1.279, 14.002], [0.204, 8.017, 11.857], [9.874, 1.693, 7.032], [7.749, 2.699, 12.111], [6.759, -0.037, 11.91], [2.157, 7.042, 5.253], [5.776, 8.071, 12.58], [6.674, 8.857, 11.528], [2.288, 4.764, 10.828], [8.184, 8.29, 11.577], [5.635, 9.435, 7.443], [4.702, 1.822, 6.434], [6.578, 3.609, 8.329], [3.113, 8.473, 7.305], [2.563, 5.132, 12.402], [-0.083, 3.246, 12.094], [1.97, 3.516, 8.34], [2.63, 3.469, 9.85], [10.328, 1.296, 8.517], [8.047, 4.34, 6.137], [5.461, 2.706, 9.076], [7.188, 3.207, 6.859], [5.518, 9.542, 5.829], [3.371, 1.351, 21.819], [10.37, -0.12, 23.212], [4.996, 6.965, 14.098], [6.866, 1.35, 21.823], [5.115, 3.838, 23.588], [5.121, 6.279, 23.639], [5.156, 7.827, 19.931], [5.122, 9.087, 23.585], [0.349, 9.302, 14.851], [5.124, 3.032, 15.462], [8.4, -0.001, 19.755], [3.534, 9.164, 19.554], [2.945, 2.928, 17.683], [-0.14, 4.283, 19.598], [10.367, 3.878, 21.632], [10.365, 6.602, 21.826], [10.376, 9.129, 21.627], [5.967, 0.172, 14.884], [1.623, 9.084, 23.583], [5.016, 6.853, 17.452], [3.368, 3.879, 21.633], [3.295, 3.867, 19.47], [10.368, 1.353, 21.825], [6.974, 3.983, 19.396], [1.592, 7.934, 19.978], [3.369, 6.599, 21.829], [8.616, 3.838, 23.587], [4.349, 5.731, 15.801], [6.873, 6.597, 21.82], [1.563, 1.464, 18.13], [8.743, 6.938, 18.298], [0.26, 6.011, 18.305], [1.623, 1.026, 23.635], [3.371, -0.12, 23.21], [1.498, 8.306, 13.586], [8.614, 6.282, 23.646], [8.682, 7.992, 20.051], [5.008, -0.101, 19.479], [8.632, 2.764, 19.919], [3.375, 9.124, 21.628], [6.869, 5.132, 23.216], [8.617, 2.468, 22.114], [5.138, 3.167, 19.904], [6.944, 0.093, 17.741], [3.525, 5.512, 18.35], [10.292, 0.859, 18.67], [6.868, -0.118, 23.214], [8.618, 7.718, 22.111], [1.967, -0.149, 19.154], [1.616, 3.834, 23.587], [8.622, 9.091, 23.579], [6.407, 5.395, 13.901], [8.447, 1.357, 18.099], [1.618, 7.715, 22.111], [1.2, 0.89, 16.317], [9.856, 8.546, 17.856], [3.299, 7.932, 17.931], [5.116, 1.031, 23.642], [5.118, 2.47, 22.114], [5.122, 7.716, 22.112], [1.612, 6.276, 23.641], [6.869, 9.128, 21.63], [10.364, 5.13, 23.217], [6.721, 9.371, 19.471], [1.556, 2.708, 19.91], [1.619, 2.468, 22.112], [3.366, 5.13, 23.219], [1.732, 5.205, 20.034], [8.616, 1.03, 23.641], [6.87, 3.875, 21.632], [10.232, 9.522, 19.523], [7.312, 2.981, 17.687], [2.24, 3.862, 13.401], [4.93, 1.536, 14.45], [3.172, 1.385, 14.306], [5.826, 7.763, 15.727], [8.809, 5.574, 16.753], [6.27, 5.355, 17.998], [10.381, 4.666, 13.718], [10.195, 3.341, 17.742], [8.989, 3.686, 15.254], [6.853, 4.4, 15.907], [7.302, 9.47, 16.002], [0.824, 4.703, 15.789], [1.93, 6.567, 18.776], [1.54, 6.239, 13.042], [1.689, 1.652, 12.674], [5.992, 4.521, 12.019], [8.599, 5.309, 19.596], [6.972, 7.967, 17.923], [3.061, 3.932, 15.688], [3.282, 8.053, 14.151], [9.087, 0.466, 16.182]]}, "notes_on_the_results": {"known_limit": "Where our DFT code holds a lanthanide's 4f shell in the core, it uses pslibrary's PAW files with an added f projector. That projector was set by agreement with VASP, so a repeat in VASP isn't wholly independent. "}, "run_times": ["melt and quench of 2 cells with the learned potential PET-MAD, 64 runs (165 atoms): 2,053 to 5,616 s each on 4 vCPUs (AMD EPYC, Intel Xeon).", "r²SCAN relaxation in our DFT code, 128 runs (165 atoms): 130 to 933 s each on 16 vCPUs (AMD EPYC, Intel Xeon).", "HSE06 single point in our DFT code, 4 runs (165 atoms): 661 to 766 s each on 16 vCPUs (AMD EPYC)."]}